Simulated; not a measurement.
{"formula": "LuPO4", "space_group": "I4_1/amd", "property": "phonon spectrum", "method": {"name": "harmonic phonons by finite displacements in r²SCAN", "program": "The DFT code for the forces and phonopy 4.13 for the interpolation, with our own scripts for the force constants and sums", "known_error": "In our tests of r²SCAN on insulators without moments, the highest optical frequency at Γ, without any longitudinal shift, was typically 1.3% from the measured one (91 crystals) and the entropy at 298 K 1.2% (62), with nine in ten within about 6 and 4%, but one soft polar mode was 30% too low."}, "notes": ["The force constants are from frozen waves at 4 distinct wavevectors, on a superlattice that is at least 11 Å across.", "The LO–TO splitting is from Born charges and ε∞ found by perturbation theory with r²SCAN.", "The optical frequencies at Γ are without the shift of the longitudinal modes.", "The sums over the modes are given whether or not the crystal survives to each temperature, and leave out anharmonicity and thermal expansion.", "An instability between the calculated wavevectors could be missed, as could a weak one to a uniform strain.", "The Debye temperature is that of a Debye spectrum with the same mean frequency, and can lie far from the usual one, which rests on the sound waves.", "The dispersion's lines are in the reciprocal axes of the conventional cell, and run from Γ up to the wave that doubles the primitive cell. A point with * is interpolated, which is least sure for the lowest branches, and can make a real mode imaginary. At ζ = 0 the longitudinal modes have their shift for that direction.", "Wavevectors q are in the reciprocal axes of the conventional cell.", "The remaining notes are on the crystal's structure and ground state.", "The gap in r²SCAN is typically 20 to 30% too narrow, by our tests."], "structure": {"origin_choice": 2, "cell": {"a": 6.796, "c": 5.955}, "sites": [["Lu", "4a", 0, 0.75, 0.125], ["P", "4b", 0, 0.25, 0.375], ["O", "16h", 0, 0.0733, 0.213]], "relaxed_in": "r²SCAN", "starting_structure": "a measured one from the Crystallography Open Database"}, "values": {"has_imaginary_modes": false, "highest_frequency_cm-1": 1193, "optical_frequencies_at_gamma_cm-1": [120, 131, 131, 138, 184, 184, 200, 200, 242, 261, 301, 301, 316, 326, 342, 342, 419, 482, 511, 511, 558, 574, 574, 629, 656, 988, 993, 993, 1004, 1025, 1025, 1065, 1067], "highest_longitudinal_frequency_at_gamma_cm-1": 1193, "frequencies_at_zone_boundary_cm-1": {"q = (0, 0, 1)": [63, 63, 117, 117, 143, 143, 198, 198, 220, 220, 224, 224, 286, 286, 307, 307, 320, 320, 363, 363, 509, 509, 525, 525, 579, 579, 649, 649, 984, 984, 991, 991, 1042, 1042, 1112, 1112], "q = (1/2, 0, 1/2)": [82, 117, 119, 124, 153, 162, 175, 184, 195, 201, 212, 241, 285, 301, 303, 310, 328, 345, 350, 392, 492, 519, 520, 545, 551, 565, 660, 678, 987, 989, 1001, 1020, 1021, 1025, 1062, 1169], "q = (1/2, 1/2, 0)": [104, 104, 121, 121, 142, 142, 185, 185, 215, 215, 226, 226, 281, 281, 309, 309, 314, 314, 375, 375, 524, 524, 539, 539, 559, 559, 648, 648, 989, 989, 1007, 1007, 1068, 1068, 1087, 1087]}, "dispersion_cm-1": {"(ζ, 0, 0)": {"ζ = 0": [0, 0, 0, 120, 131, 131, 138, 184, 184, 200, 242, 261, 269, 301, 301, 316, 326, 342, 354, 419, 482, 511, 529, 558, 574, 574, 629, 656, 988, 993, 1004, 1025, 1025, 1065, 1067, 1124], "ζ = 1/2*": [47, 89, 122, 132, 134, 135, 171, 197, 202, 209, 229, 240, 272, 289, 303, 308, 319, 324, 354, 394, 510, 514, 531, 547, 560, 578, 642, 656, 987, 989, 995, 1020, 1033, 1062, 1084, 1117], "ζ = 1": [63, 63, 117, 117, 143, 143, 198, 198, 220, 220, 224, 224, 286, 286, 307, 307, 320, 320, 363, 363, 509, 509, 525, 525, 579, 579, 649, 649, 984, 984, 991, 991, 1042, 1042, 1112, 1112]}, "(ζ, ζ, 0)": {"ζ = 0": [0, 0, 0, 120, 131, 131, 138, 184, 184, 200, 242, 261, 269, 301, 301, 316, 326, 342, 354, 419, 482, 511, 529, 558, 574, 574, 629, 656, 988, 993, 1004, 1025, 1025, 1065, 1067, 1124], "ζ = 1/4*": [68, 75, 89, 125, 127, 143, 151, 195, 198, 200, 234, 254, 265, 297, 302, 305, 327, 335, 349, 406, 500, 523, 538, 546, 559, 573, 638, 654, 986, 997, 999, 1018, 1047, 1067, 1068, 1115], "ζ = 1/2": [104, 104, 121, 121, 142, 142, 185, 185, 215, 215, 226, 226, 281, 281, 309, 309, 314, 314, 375, 375, 524, 524, 539, 539, 559, 559, 648, 648, 989, 989, 1007, 1007, 1068, 1068, 1087, 1087]}, "(0, 0, ζ)": {"ζ = 0": [0, 0, 0, 120, 131, 131, 138, 184, 184, 200, 200, 242, 301, 301, 316, 326, 342, 342, 368, 419, 482, 511, 511, 558, 574, 574, 656, 666, 988, 993, 993, 1004, 1025, 1025, 1067, 1193], "ζ = 1/2*": [79, 79, 115, 115, 152, 155, 168, 180, 180, 208, 208, 250, 290, 300, 300, 310, 337, 350, 350, 401, 489, 515, 515, 526, 563, 563, 662, 678, 994, 995, 1000, 1000, 1020, 1020, 1054, 1183], "ζ = 1": [63, 63, 117, 117, 143, 143, 198, 198, 220, 220, 224, 224, 286, 286, 307, 307, 320, 320, 363, 363, 509, 509, 525, 525, 579, 579, 649, 649, 984, 984, 991, 991, 1042, 1042, 1112, 1112]}}, "density_of_states": {"bin_width_cm-1": 100, "percent_of_modes": [4, 21, 14, 16, 2, 15, 6, 0, 0, 7, 12, 3]}, "mean_frequency_cm-1": 482, "mean_frequency_by_element_cm-1": {"Lu": 142, "P": 655, "O": 523}, "debye_temperature_of_the_mean_frequency_K": 924, "widest_gap_cm-1": 302, "branch_groups": [{"branches": 20, "range_cm-1": [0, 419], "kinetic_energy_percent": {"O": 60, "Lu": 30, "P": 10}}, {"branches": 6, "range_cm-1": [482, 579], "kinetic_energy_percent": {"O": 83, "P": 16}}, {"branches": 2, "range_cm-1": [629, 678], "kinetic_energy_percent": {"O": 72, "P": 27}}, {"branches": 8, "range_cm-1": [980, 1193], "kinetic_energy_percent": {"O": 70, "P": 30}}], "zero_point_energy_meV_per_atom": 89.6, "vibrational_free_energy_meV_per_atom": {"50 K": 89, "100 K": 88, "200 K": 81, "298 K": 67, "600 K": -7, "1000 K": -157}, "vibrational_entropy_J_per_K_mol_atoms": {"50 K": 0.9, "100 K": 3.9, "200 K": 10.6, "298 K": 16.4, "600 K": 29.9, "1000 K": 41.5}, "isochoric_heat_capacity_J_per_K_mol_atoms": {"50 K": 2.3, "100 K": 6.7, "200 K": 12.8, "298 K": 16.4, "600 K": 21.6, "1000 K": 23.6}, "isochoric_specific_heat_at_298_K_J_per_g_K": 0.366, "mean_on_site_force_constant_N_per_m": {"Lu": 259, "P": 1016, "O": 349}, "rms_displacement_along_one_axis_at_298_K_Å": {"Lu": 0.059, "P": 0.057, "O": 0.079}, "rms_displacement_along_one_axis_at_0_K_Å": {"Lu": 0.028, "P": 0.037, "O": 0.054}, "rms_displacement_by_axis_at_298_K_Å": {"Lu": {"c": 0.052, "perpendicular to c": 0.062}, "P": {"c": 0.049, "perpendicular to c": 0.061}, "O": {"c": 0.068, "perpendicular to c": 0.083}}}, "measured": ["The measured heat capacity is 16.62 J/(K·mol of atoms), at 298 K, by adiabatic calorimetry (assessed by Gysi et al., Chemical Geology, 2021).", "The measured standard entropy is 16.62 J/(K·mol of atoms), at 298 K, by adiabatic calorimetry (quoted by Gysi et al., Chemical Geology, 2021).", "The measured highest Raman-active phonon that isn't an LO mode is 1069 cm⁻¹, at room temperature, by polarised Raman scattering, on a single crystal (Sanson et al., Journal of Raman Spectroscopy, 2013).", "A measured heat capacity is at constant pressure, and so tends to lie above one at constant volume. It also includes any share of the spins and of the conduction electrons.", "A measured entropy includes any share of the spins and of the conduction electrons, and what expansion adds, which a value at a fixed volume leaves out.", "A measured frequency includes anharmonicity, which a harmonic one leaves out, and a mode that the measurement doesn't see can lie higher.", "Measured: Debye temperature 495 K (as a Hill average, from the elastic constants).", "Measured: Debye temperature 495.1 K (single crystal, from elastic constants).", "Measured: heat capacity 99.72 J/(mol K) (298.15 K, fit to adiabatic and drop calorimetry).", "Measured: heat capacity 99.72 J/(mol K), or 16.62 J/(K·mol of atoms) (298.15 K, fit to adiabatic and drop calorimetry).", "Measured: highest zone-centre phonon 1067 cm⁻¹ (295 K, micro-Raman).", "Measured: standard entropy 99.72 J/(mol K), or 16.62 J/(K·mol of atoms) (298.15 K, adiabatic calorimetry).", "Measured: standard entropy 99.72 J/(mol K) (298.15 K, adiabatic calorimetry)."], "ground_state": {"method": "r²SCAN", "program": "dft", "energy_above_hull_meV_per_atom": 0, "magnetic_order": "none"}, "notes_on_the_results": {"notes": ["The zone's boundary is listed only where a wave doubles the cell. The softest mode there has 78% of its kinetic energy on Lu and 14% on O, and moves the atoms mostly perpendicular to c. Lu moves furthest."]}, "run_times": {"this_property": ["r²SCAN single point, 28 runs: from 7 s (12 atoms, 4×4×4 k-mesh) to 40 s (24 atoms, 32 k-points) on 4 vCPUs (AMD EPYC), summing to 12 min.", "r²SCAN DFPT permittivity and Born charges with their ground state (12 atoms, 4×4×4 k-mesh, further k-points of its own for the field's response): 15 s on 4 vCPUs (AMD EPYC).", "phonopy, phonon spectrum and thermal properties from given force constants (12 atoms): 5 s on 4 vCPUs (AMD EPYC).", "phonopy, phonon density of states from given force constants (12 atoms): 3 s on 4 vCPUs (AMD EPYC).", "phonopy, phonon dispersion from given force constants (12 atoms): 2 s on 4 vCPUs (AMD EPYC).", "Together these used 50 vCPU-minutes."]}}